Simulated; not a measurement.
{"formula": "Ba2ZnThTe5", "space_group": "Cmc2_1", "property": "Bader charges", "method": {"name": "r²SCAN+rVV10, with Bader's analysis of the density", "program": "our DFT code", "known_error": "In our tests on over 100 crystals, our DFT code's and VASP's mean charges of an element differed by 0.01 e in the median, and by about 0.3 e at most, in perchlorates, where our DFT code's match a calculation with all the electrons."}, "notes": ["Sites are numbered by element in the order of the structure's list, and are given only where an element's atoms differ by 0.05 e or more.", "A Bader charge is not an oxidation state: in a salt it's usually smaller, and in an alloy it also counts how the atoms share the space.", "Our own script averages the atoms' charges, and gives any maximum of the density on a bond between two like atoms of a non-metal or metalloid to those atoms.", "The values leave out spin–orbit coupling.", "The remaining notes are on the crystal's structure and ground state.", "Without spin–orbit coupling, a narrow gap in r²SCAN+rVV10 of a compound of Sb, Te, Hg or Tl can be too wide as well as too narrow.", "With spin–orbit coupling a gap in r²SCAN+rVV10 is usually too narrow, so it needn't be nearer the real one than the gap without."], "values": {"mean_charges_e": {"Ba": 1.42, "Zn": 0.53, "Th": 2.04, "Te": -1.08}, "charges_of_unlike_sites_e": {"Te1": -0.85, "Te2": -1.17, "Te3": -1.11, "Te4": -1.23, "Te5": -1.05}, "mean_basin_volumes_Å3": {"Ba": 28.5, "Zn": 17.1, "Th": 23.9, "Te": 45.0}}, "structure": {"cell": {"a": 4.578, "b": 19.937, "c": 14.162}, "sites": [["Ba", "4a", 0, 0.1154, 0], ["Ba", "4a", 0, 0.1189, 0.3583], ["Zn", "4a", 0, 0.4431, 0.2606], ["Th", "4a", 0, 0.1977, 0.669], ["Te", "4a", 0, 0.0409, 0.6591], ["Te", "4a", 0, 0.2979, 0.0188], ["Te", "4a", 0, 0.3079, 0.3234], ["Te", "4a", 0, 0.3518, 0.6783], ["Te", "4a", 0, 0.5009, 0.4235]], "relaxed_in": "r²SCAN+rVV10", "starting_structure": "a calculated one from the Alexandria database"}, "ground_state": {"method": "r²SCAN+rVV10", "program": "our DFT code", "energy_above_hull_meV_per_atom": 3, "magnetic_order": "none"}, "run_times": {"this_property": ["Our DFT code, r²SCAN+rVV10 single point with Bader charges (18 atoms, 81 k-points): 40 s on 16 vCPUs (Intel Xeon)."]}}